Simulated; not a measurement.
{"formula": "SiBrCl", "space_group": "Cc", "property": "refractive index and optical absorption", "method": {"name": "r²SCAN+rVV10 by independent particles, moved to HSE06's gap, without excitons, local fields, phonons or spin–orbit coupling", "program": "dft", "known_error": "In our tests on 54 crystals with direct gaps over 1.2 eV, it missed the refractive index measured below the gap by 3% on average, while Abbe numbers were about a quarter too high, and absorption near the edge was often only half the measured."}, "notes": ["Local fields would lower the index and the absorption most for light polarised perpendicular to its chains.", "The onsets share the error of HSE06's gap. In our tests on 150 semiconductors to which it gave 1 to 4 eV, HSE06 missed the measured gap by 0.3 eV on average, and was up to about 1 eV too narrow in ionic ones.", "Coordinates of k are in the reciprocal axes of the conventional cell.", "The remaining notes are on the crystal's structure and ground state.", "The gap of a halide in r²SCAN+rVV10 is typically 25 to 35% too narrow, by our tests."], "structure": {"cell": {"a": 6.947, "b": 14.488, "c": 3.964, "beta": 105.84}, "sites": [["Si", "4a", 0, 0.0438, 0], ["Br", "4a", 0.269, 0.1327, 0.1251], ["Cl", "4a", 0.2442, 0.3778, 0.3797]], "relaxed_in": "r²SCAN+rVV10", "starting_structure": "a calculated one from the Alexandria database"}, "values": {"refractive_index_at_long_wavelengths": 1.85, "electronic_permittivity": 3.42, "refractive_index_at_589_nm": 1.94, "refractive_index_at_589_nm_by_polarisation": {"along b": 1.84, "perpendicular to the bc plane": 1.92, "along c": 2.06}, "birefringence_at_long_wavelengths": 0.082, "birefringence_at_589_nm": 0.222, "abbe_number": null, "onset_of_direct_absorption_at_1_per_μm_eV": 2.71, "onset_above_band_gap_eV": 0.0, "onset_of_direct_absorption_at_10_per_μm_eV": 2.87, "direct_absorption_at_589_nm_per_μm": 0, "efficiency_of_an_ideal_solar_cell_0.5_μm_thick_by_direct_absorption_percent": 8.4}, "ground_state": {"method": "r²SCAN+rVV10", "program": "dft", "energy_above_hull_meV_per_atom": 77, "magnetic_order": "none"}, "notes_on_the_results": {"notes": ["Every transition is moved up by 0.66 eV, which makes the least direct gap 2.71 eV, as in HSE06. That is also its band gap.", "The transition across r²SCAN+rVV10's least direct gap, at the zone-boundary point k = (0, 1, 0), is allowed: its Kane energy 2|p|²/m is 1.30 eV, as a mean over polarisations.", "Some polarisation reaches 1 per μm at 2.71 eV, and at 5.42 eV all of them do, a spread of 2.71 eV. The first polarisation lies along c and the last along b, 90° apart. In between, the strongest absorption falls back to 1.6 per μm, at 4.12 eV.", "Up to 10 eV, the mean ε₂, smoothed by 0.1 eV, has peaks of 1.7 at 3.0 eV, 0.75 at 4.9 eV, 5.0 at 6.9 eV and 4.8 at 8.8 eV.", "The mean index rises by 0.1427 from 656 to 486 nm, for an Abbe number of 6.6, which doesn't count, since the crystal absorbs at or near those wavelengths.", "Sunlight (AM1.5G) offers 3.9 mA/cm² above the band gap of 2.71 eV, of which a film 500 nm thick on a mirror, with no reflection at its front, absorbs 3.8. With only the radiative loss of a perfect absorber with that gap, a film's efficiency would be 8.4%."]}, "run_times": {"this_property": ["HSE06 single point with band energies (6 atoms, 48 k-points, bands at 1 k-point): 6 s on 16 vCPUs (Intel Xeon).", "r²SCAN+rVV10 single point with independent-particle optics (6 atoms, 105 k-points, 52 bands, k·p interpolation between the k-points): 44 s on 4 vCPUs (Intel Xeon).", "r²SCAN+rVV10 single point with independent-particle optics (6 atoms, 105 k-points, 1 k-point for the optics, 13 empty bands): 30 s on 4 vCPUs (Intel Xeon).", "Together these used 6.5 vCPU-minutes."]}}